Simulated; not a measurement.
{"formula": "CuRuF5", "space_group": "Imm2", "property": "dielectric response", "method": {"name": "PBEsol+U (U = 7 eV on Cu and 3.5 eV on Ru) perturbation theory, at 0 K, in its magnetic order and averaged over that order's domains", "program": "dft", "known_error": "In our tests of PBEsol on magnetic insulators, nearly all with a U, the electronic permittivity was typically 17% above the measured one (17 crystals, whose mean errors ran from 5 to 40%), and the static one typically 15% off, mostly too high, and at worst by about 43% (19, many measured at room temperature), but no tested crystal had a moment on a 4d or 5d metal."}, "notes": ["HSE06, or a U, can also open a gap in a crystal that is really a metal, and an insulator's response then doesn't apply to it.", "The indices and the reflectance, at normal incidence, hold well below the gap and above the vibrations, and the polarisability is by Clausius and Mossotti's relation. A single permittivity is a mean over directions, and the single index and the reflectance follow from the mean electronic permittivity. The principal indices are listed lowest first, and the birefringence is their spread.", "Tensors have x along a and y in the plane of a and b.", "The listed frequencies are harmonic, at Γ and transverse, with each degenerate set given once, and a negative one is imaginary. Stability away from Γ wasn't calculated.", "The remaining notes are on the crystal's structure and ground state.", "Without a U, r²SCAN can turn an insulating oxide or halide with moments into a metal.", "r²SCAN can give a metal moments that are too large, or that the real one lacks, and can choose the wrong order."], "caution": "Some of these results are doubtful; see the notes after them.", "structure": {"cell": {"a": 6.435, "b": 7.603, "c": 3.934}, "sites": [["Cu", "2a", 0, 0, 0], ["Ru", "2b", 0, 0.5, 0.0635], ["F", "2b", 0, 0.5, 0.5636], ["F", "4c", 0.199, 0, 0.5611], ["F", "4d", 0, 0.2446, 0.0835]], "relaxed_in": "r²SCAN", "starting_structure": "a calculated one from the Alexandria database"}, "values": {"static_permittivity": null, "electronic_permittivity": 3.42, "ionic_permittivity": null, "refractive_index": 1.85, "principal_refractive_indices": [1.715, 1.762, 2.054], "birefringence": 0.339, "reflectance_below_the_gap": 0.089, "electronic_polarisability_Å3_per_formula_unit": 10.7, "static_permittivity_tensor": null, "electronic_permittivity_tensor": [[2.94, 0, 0], [0, 3.1, 0], [0, 0, 4.22]], "born_charges_e": [{"site": "Cu", "mean": 1.42, "tensor": [[1.5, 0, 0], [0, 1.41, 0], [0, 0, 1.36]]}, {"site": "Ru", "mean": 4.31, "tensor": [[4.38, 0, 0], [0, 3.98, 0], [0, 0, 4.57]]}, {"site": "F1", "mean": -1.38, "tensor": [[-3.43, 0, 0], [0, -0.37, 0], [0, 0, -0.34]]}, {"site": "F2", "mean": -1.1, "tensor": [[-0.75, 0, 0], [0, -2.08, 0], [0, 0, -0.49]]}, {"site": "F3", "mean": -1.07, "tensor": [[-0.48, 0, 0], [0, -0.43, 0], [0, 0, -2.31]]}], "infrared_active_frequencies_cm-1": [-35, 30, 73, 134, 163, 182, 214, 233, 274, 527, 575, 610], "permittivity_that_each_adds": null, "other_optical_frequencies_cm-1": [-27, 113, 135, 195, 531, 599], "highest_polar_longitudinal_frequency_cm-1": 687}, "ground_state": {"method": "r²SCAN", "program": "dft", "energy_above_hull_meV_per_atom": 90, "magnetic_order": "ferromagnetic"}, "notes_on_the_results": {"notes": ["Those differ slightly, which adds to the error of any difference between the runs, and can by itself fail a check.", "In r²SCAN the gap is under 0.3 eV, so the crystal was relaxed again in PBEsol+U, with a U of 7 eV on Cu and 3.5 eV on Ru. These results are for that crystal, and the structure that is given is the one from which it began. The new cell is 4.5% larger, with the space group Immm, and its gap on the k-mesh is 0.68 eV. Any axes, sites and symmetries in these results are that group's.", "The least direct gap is only 0.81 eV in PBEsol+U, whose gaps are usually too narrow, so the electronic permittivity and the figures that grow with it may be too large. In our tests r²SCAN's ε∞ was 7% above measurement in GaAs, but 29% in Cu₂O, whose band edge has d states.", "The static permittivity is too unsure to count as a result. A vibration at Γ is imaginary, at 35i cm⁻¹, so in PBEsol+U the crystal would distort, unless zero-point motion or heat holds it. The ions' response holds only at a minimum. Moving the atoms along the vibration at 35i cm⁻¹ would lower the space group to Imm2. From the electrons and the real vibrations alone, the static permittivity would be 32.0 along a, 8.13 along b and 6.58 along c, with a mean of 15.6. That leaves out a polar vibration that came out imaginary or at zero, so a real crystal's value may be far higher for a field along that vibration's dipole.", "The lowest optical vibration's kinetic energy is 75% F and 25% Cu, and the highest one's 74% F and 26% Ru.", "The crystal has no gap in r²SCAN, and a separate run found one of 0.21 eV in HSE06.", "With so narrow a gap the electronic permittivity can be far off.", "The remaining notes are on the crystal's structure and ground state.", "The ground state leaves out spin–orbit coupling, which is strong on Ru, and can change or remove the moments, and with them the order and any gap."]}, "run_times": {"this_property": ["PBEsol+U single point, 4 runs (7 atoms, spin-polarised): from 7 s (45 k-points, light settings) to 27 s (360 k-points) on 4 vCPUs (Intel Xeon), summing to 64 s.", "PBEsol+U search for the lowest filling of the orbitals, 2 runs (7 atoms, 32 k-points, spin-polarised, light settings): 12 s to 3.9 min each on 4 vCPUs (Intel Xeon).", "PBEsol+U relaxation, 2 runs (7 atoms, spin-polarised): 19 s (360 k-points, 2 steps) and 71 s (400 k-points, 13 steps) on 16 vCPUs (Intel Xeon).", "PBEsol+U relaxation (7 atoms, 192 k-points, spin-polarised, 6 steps): 37 s on 4 vCPUs (Intel Xeon).", "PBEsol+U single point (7 atoms, 45 k-points, spin-polarised, light settings): 10 s on 4 vCPUs (Intel Xeon).", "PBEsol+U single point with band energies (7 atoms, 360 k-points, bands at 231 k-points, spin-polarised): 17 s on 16 vCPUs (Intel Xeon).", "PBEsol+U single point with band energies, 2 runs (7 atoms, 360 k-points, spin-polarised): 24 s (bands at 15 k-points) and 26 s (bands at 31 k-points) on 4 vCPUs (Intel Xeon).", "PBEsol+U DFPT Γ-point phonons, permittivity and Born charges with their ground state (7 atoms, 256 k-points, further k-points of its own for the field's response, spin-polarised): 2.0 min on 16 vCPUs (Intel Xeon).", "PBEsol+U DFPT Γ-point phonons with their ground state (7 atoms, 1,215 k-points, spin-polarised): 2.3 min on 16 vCPUs (Intel Xeon).", "Together these used 2.1 vCPU-hours."]}}